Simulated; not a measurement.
{"material": "amorphous Ge₂₇Te₃₆Se₂₇S₁₀", "family": "selector and phase-change alloys", "design": {"base": "Te", "second": "Ge", "second_percent": 27, "third": "S", "third_percent": 10, "fourth": "Se", "fourth_percent": 27}, "nominal_atomic_percent": {"Ge": 27.0, "S": 10.0, "Se": 27.0, "Te": 36.0}, "method": "One cell of this glass, which learned potentials quenched from the melt and DFT then relaxed. One cell's values scatter about the glass's. The melts were cooled under a load, which was chosen to bring six trial glasses near their measured densities. So fast a quench leaves more disorder than a real glass has, and the composition may really crystallise or unmix. VASP then calculated the cells in r²SCAN+rVV10 at one k-point, without spin. A learned potential proposes how the ions follow a strain or a field, and directions in which it slides are pinned. That can leave one cell's modulus a fifth too high. The moduli are Voigt's averages, an upper bound. Neighbours are counted within 0.4 Å of the sum of their covalent radii but not across four-membered rings, and their means are over the atoms. The mean bond length averages each kind of bond's median. The formation energy is from the elements' crystals and molecules, with no correction. The electrons' responses are plain r²SCAN's. The spectrum is of independent electrons on a finer mesh, with the empty bands raised by HSE06's shift. Tauc's line is fitted where α is 100,000 to 400,000 per cm. The index is at 1550 nm, from that spectrum alone. The index leaves out the defects' absorption, below the Tauc gap or under 0.25 eV in r²SCAN. A nearly gapless cell's index can be a fifth from the others'.", "check_against_measurements": {"summary": "Against measurements on chalcogenide films and glasses, this method's mean error, and its root-mean-square error in a change, were: density 3% low and 4% (32 cases, and 1 with no value); Young's modulus 14% low and 20% (32 cases); index 7% high and 11% (18 cases); dielectric constant κ 4% high and 24% (8 cases, and 2 with no value); Tauc gap 22% low and 29% (27 cases). Over amorphous materials of all sorts, they were 1% high and 2% for 50 bond lengths, and 1% high and 13% for 53 coordination numbers. Between like materials the Tauc gap did no better than predicting no change. There were too few cases to judge dielectric constant κ. No formation energy or thermal conductivity was compared.", "properties": {"density": {"bar": "met", "least_change_taken_as_resolved": "10%"}, "Young's modulus": {"bar": "missed, with an error in a change of 20%, against a bar of 13% and 44% for predicting no change", "least_change_taken_as_resolved": "22%"}, "refractive index": {"bar": "missed, with an error in a change of 11%, against a bar of 3.5% and 22% for predicting no change", "least_change_taken_as_resolved": "13%"}, "mean bond length": {"bar": "missed, with an error in a change of 2.7% among films, against a bar of 2% and 22% for predicting no change", "least_change_taken_as_resolved": "4%"}, "mean coordination number": {"bar": "missed, with an error in a change of 13% (15% among films), against a bar of 10% and 69% for predicting no change", "least_change_taken_as_resolved": "17%"}}, "failed": {"Tauc gap, between like materials": "an error in a change of 29%, against a bar of 9% and 24% for predicting no change"}}, "atoms_in_the_cell": {"Ge": 27, "S": 10, "Se": 27, "Te": 36}, "density_g_per_cm3": 4.554, "youngs_modulus_gpa": 16.962, "mean_coordination": 2.58, "mean_bond_length_angstrom": 2.492, "formation_energy_ev_per_atom": -0.087, "static_dielectric_constant": 13.852, "refractive_index": 3.174, "tauc_gap_ev": 0.823, "bulk_modulus_gpa": 12.995, "shear_modulus_gpa": 6.613, "electronic_dielectric_constant": 9.104, "hse06_gap_between_levels_at_gamma_ev": 0.824, "failures": [], "structure_from_the_learned_potential": {"cubic_cell_side_angstrom": 14.756, "positions_angstrom": {"Ge": [[10.101, 11.328, 11.483], [0.044, 3.668, 3.258], [7.47, 13.101, 5.134], [5.816, 0.657, 6.83], [9.86, 5.146, 6.888], [0.06, 4.65, 14.451], [11.149, 6.92, 9.97], [2.984, 1.879, 4.67], [11.879, 4.321, 12.125], [14.346, 1.734, 12.315], [8.321, 8.385, 11.521], [13.803, 11.108, 2.813], [4.17, 11.575, 13.314], [8.448, 12.881, 2.909], [1.801, 13.898, 12.359], [9.066, 14.33, 9.68], [8.997, 2.266, 12.379], [0.079, 12.752, 5.81], [13.267, 9.703, 10.705], [6.297, 2.524, 3.607], [12.513, 4.255, 5.276], [12.162, 9.687, 14.34], [8.19, 1.193, 0.528], [2.983, 2.32, 11.83], [3.735, 3.541, 7.144], [4.783, 14.293, 10.773], [0.78, 10.459, 7.853]], "S": [[2.933, 0.746, 13.398], [12.294, 2.175, 11.628], [8.652, 11.615, 6.393], [12.266, 11.652, 11.092], [10.384, 7.625, 11.946], [14.357, 14.266, 12.228], [3.672, 4.031, 4.938], [12.724, 5.408, 10.367], [4.718, 1.79, 10.522], [2.736, 13.482, 10.35]], "Se": [[1.195, 1.605, 3.153], [9.954, 10.653, 13.808], [10.267, 1.189, 14.114], [0.723, 12.638, 3.53], [8.113, 0.43, 5.988], [13.842, 0.135, 6.161], [2.554, 1.478, 7.001], [12.317, 8.613, 8.808], [9.161, 6.305, 8.841], [12.531, 5.236, 14.211], [13.523, 8.494, 12.745], [8.555, 2.097, 2.627], [0.766, 10.268, 10.228], [9.189, 1.912, 9.991], [9.387, 13.53, 11.877], [6.646, 6.837, 10.9], [0.953, 5.335, 1.777], [0.11, 4.563, 5.45], [13.5, 10.976, 6.708], [1.89, 12.081, 13.792], [3.521, 4.379, 12.912], [5.723, 13.3, 12.718], [1.008, 2.45, 10.549], [8.671, 10.178, 9.983], [0.142, 2.297, 14.534], [1.997, 12.388, 7.179], [9.547, 4.566, 12.333]], "Te": [[1.452, 8.239, 6.619], [9.826, 6.22, 1.143], [14.589, 8.574, 3.056], [4.868, 10.826, 0.941], [13.36, 11.843, 0.36], [3.102, 8.708, 0.768], [11.347, 3.055, 7.266], [7.108, 13.573, 0.85], [4.129, 9.791, 11.429], [6.526, 13.666, 8.906], [7.524, 9.205, 13.826], [10.792, 13.956, 3.073], [13.224, 14.569, 8.6], [10.795, 13.355, 7.976], [11.619, 8.271, 1.724], [6.645, 2.238, 13.472], [2.471, 5.037, 8.852], [8.744, 9.512, 5.146], [11.429, 6.644, 5.427], [7.537, 4.575, 5.727], [12.293, 3.177, 2.926], [6.312, 5.266, 0.482], [6.284, 3.263, 7.957], [8.4, 6.645, 3.48], [4.642, 0.296, 3.408], [3.631, 7.452, 8.143], [6.254, 8.282, 6.086], [11.669, 11.65, 4.26], [4.772, 3.177, 1.479], [5.405, 10.491, 7.418], [5.113, 7.661, 12.927], [8.152, 10.345, 2.52], [2.505, 8.797, 3.655], [1.466, 5.823, 12.588], [4.948, 12.453, 5.408], [5.831, 7.195, 2.395]]}}, "structure_relaxed_by_dft": {"cubic_cell_side_angstrom": 14.865, "positions_angstrom": {"Ge": [[10.332, 11.253, 11.529], [14.857, 3.932, 3.136], [7.662, 12.78, 5.048], [5.594, 0.213, 6.57], [9.86, 5.143, 6.973], [14.816, 4.718, 14.411], [11.283, 6.887, 10.118], [2.874, 2.238, 4.697], [11.899, 4.164, 12.144], [14.434, 1.677, 12.4], [8.52, 8.511, 11.541], [13.801, 11.416, 3.039], [4.354, 11.779, 13.392], [8.742, 12.758, 2.809], [1.905, 14.008, 12.52], [9.04, 14.266, 9.877], [8.946, 2.172, 12.513], [0.067, 12.916, 6.042], [13.455, 9.725, 10.825], [6.23, 2.972, 3.438], [12.564, 4.446, 5.256], [12.32, 9.672, 14.601], [8.085, 1.237, 0.623], [2.974, 2.35, 11.866], [3.74, 3.638, 7.184], [4.918, 14.428, 10.938], [0.807, 10.542, 8.001]], "S": [[2.942, 0.846, 13.511], [12.34, 1.995, 11.726], [8.7, 11.472, 6.549], [12.487, 11.706, 11.072], [10.51, 7.591, 12.09], [14.549, 14.307, 12.405], [3.563, 4.37, 5.048], [12.804, 5.286, 10.431], [4.714, 1.796, 10.545], [2.876, 13.539, 10.535]], "Se": [[1.253, 1.916, 3.023], [10.143, 10.685, 13.959], [10.15, 1.107, 14.307], [0.689, 12.875, 3.726], [7.946, 0.113, 5.87], [13.895, 0.172, 6.459], [2.357, 1.699, 6.971], [12.528, 8.539, 8.964], [9.289, 6.273, 8.995], [12.498, 5.149, 14.203], [13.715, 8.611, 12.923], [8.483, 2.403, 2.596], [0.867, 10.222, 10.368], [9.197, 1.753, 10.16], [9.568, 13.446, 12.021], [6.777, 6.981, 10.916], [0.837, 5.556, 1.576], [0.066, 4.836, 5.319], [13.61, 11.11, 6.895], [2.075, 12.21, 13.991], [3.453, 4.453, 12.933], [5.769, 13.688, 13.058], [0.964, 2.411, 10.616], [8.961, 10.161, 9.884], [0.136, 2.366, 14.584], [2.024, 12.484, 7.354], [9.564, 4.463, 12.382]], "Te": [[1.488, 8.338, 6.758], [9.748, 6.405, 1.085], [14.522, 8.904, 3.467], [5.096, 10.603, 0.741], [13.448, 11.904, 0.511], [3.022, 8.76, 0.853], [11.483, 3.092, 7.185], [6.96, 13.803, 1.233], [4.375, 10.268, 11.248], [6.548, 13.551, 9.082], [7.668, 9.399, 13.838], [10.844, 14.245, 3.318], [13.163, 14.528, 8.828], [10.725, 13.377, 8.065], [12.103, 7.815, 1.628], [6.595, 2.34, 13.626], [2.622, 5.079, 9.024], [8.653, 9.395, 5.181], [11.371, 6.737, 5.517], [7.61, 4.386, 5.611], [12.356, 3.403, 2.869], [6.174, 5.561, 0.382], [6.276, 2.874, 7.63], [8.372, 6.691, 3.478], [4.747, 0.679, 3.773], [3.62, 7.558, 8.331], [6.481, 8.072, 6.517], [11.744, 11.978, 4.557], [4.657, 3.43, 1.334], [5.362, 10.445, 7.322], [5.191, 8.002, 12.661], [9.275, 10.397, 2.054], [2.398, 8.942, 3.636], [1.376, 5.83, 12.525], [5.11, 12.015, 5.052], [5.815, 7.318, 2.467]]}}, "run_times": ["melt and quench on a learned NEP in LAMMPS, and an anneal on PET-MAD-S 1.6, 6 runs (100 atoms): 680 to 829 s each on 4 vCPUs (AMD EPYC, Intel Xeon).", "r²SCAN+rVV10 relaxation in VASP, 6 runs (100 atoms): 759 to 2,268 s each on 16 vCPUs (AMD EPYC, Intel Xeon).", "r²SCAN response to a field in VASP, 4 runs (100 atoms): 1,454 to 3,827 s each on 16 vCPUs (AMD EPYC, Intel Xeon).", "r²SCAN+rVV10 force constants in VASP, 4 runs (100 atoms): 530 to 890 s each on 16 vCPUs (AMD EPYC, Intel Xeon).", "r²SCAN+rVV10 elastic constants in VASP, 6 runs (100 atoms): 949 to 1,512 s each on 16 vCPUs (AMD EPYC, Intel Xeon).", "HSE06 levels in VASP, 4 runs (100 atoms): 220 to 314 s each on 16 vCPUs (AMD EPYC, Intel Xeon).", "r²SCAN optical spectrum in VASP, 4 runs (100 atoms): 610 to 875 s each on 16 vCPUs (AMD EPYC, Intel Xeon)."]}